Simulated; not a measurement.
{"material": "amorphous SiO₂/largely crystalline HfO₂ with an oxide layer of 75% Dy and 25% Ca", "family": "dipole layers between amorphous silica and largely crystalline hafnia", "design": {"dopant": "Ca", "codopant": "Dy", "share": 75}, "added_cations_1e14_per_cm2": {"Ca": 1.81, "Dy": 5.44}, "method": "Learned potentials made this structure. NEP89 quenched the two films, and PET-MAD relaxed them, and then, with every mass set to 25 u, melted the middle of the stack at 5000 K, held it at 3200 K for 4.5 ps, cooled it to 1400 K in 9 ps and then to 100 K, and relaxed it. r²SCAN in our DFT code at 500 eV (PAW, Γ point, dipole correction) then relaxed it for up to 12 steps, towards 0.12 eV/Å. Atoms tagged 0 stayed where the potentials put them, and those tagged 2 moved as one body. The undoped stacks' and crystalline oxides' values were calculated beforehand in our DFT code, with the same PAW files. A threshold shift is the vacuum step of a blank, which is the same stack with a layer of HfO₂, less this stack's. The learned potential is poor for open 4f shells, so it melted Y in place of Dy, and only the DFT relaxation tells the two apart. There Dy is trivalent, with its 4f electrons held in the core, so their levels are left out of the gap.", "check_against_measurements": "This method missed its check: for six elements, differences between mean shifts were 0.32 V off, where 0.25 was allowed and predicting no change gives 0.44. That supports a large change's direction, and not its size. The other quantities are unchecked. No measured shift was compared for Ca. Measured with Dy alone, in other stacks: about −0.25 V from a 1 nm cap, of which an unknown share reached the interface (Van Elshocht et al., Journal of Vacuum Science and Technology B 27, 209, 2009).", "limits": "There is no silicon channel, gate metal or fixed charge, and the layer was put at the interface by hand. The potentials have no explicit long-range electrostatics. PET-MAD's energies favour large dipoles more than r²SCAN's do, so it probably exaggerates differences between layers. The slab's free faces can set its gap. The melt's height is fixed by an assumed volume for each oxide, which the added thickness mostly repeats.", "note": "This is one small glass. Its step scatters from glass to glass by 0.6 to 1.2 V, depending on the layer, so only the mean of many is a prediction. A state's shares are as our DFT code divides it among the atoms, and another division would give other shares.", "caution": "Some of these results are doubtful; see the notes after them.", "zero_of_the_shifts": "The blank only adds HfO₂ to HfO₂, which should shift nothing, yet its vacuum step lies 0.26 ± 0.05 V from that of the stack with no layer, for an unknown cause. So the zero of these shifts is unsure by about that much, and those from the blank were mostly more negative than the measured ones.", "threshold_shift_of_all_cells_V": {"mean": -0.595, "standard_error": 0.078, "cells": 128, "mean_from_the_stack_with_no_layer": -0.33}, "r2SCAN": {"vacuum_step_hafnia_less_silica_eV": -0.896, "slab_gap_eV": 3.965, "highest_filled_state_shares": {"O": 0.95, "Si": 0.01, "Hf": 0.02, "Dy": 0.01, "Ca": 0.01}, "lowest_empty_state_shares": {"O": 0.39, "Si": 0.0, "Hf": 0.6, "Dy": 0.0, "Ca": 0.0}, "threshold_shift_V": -0.654, "largest_force_left_eV_per_angstrom": 0.091, "dopants": {"Ca": {"effective_coordination_number": 4.41, "oxygen_bond_angstrom": 2.313, "share_of_its_oxygens_on_Si": 0.11, "share_of_its_oxygens_on_Hf": 0.78}, "Dy": {"effective_coordination_number": 5.26, "oxygen_bond_angstrom": 2.245, "share_of_its_oxygens_on_Si": 0.5, "share_of_its_oxygens_on_Hf": 0.54}}, "Si_O_Si_bridges": 43, "oxygens_on_one_Si": 10, "O_O_bonds": 0}, "structure_from_the_learned_potentials": {"cell_angstrom": [10.5, 10.5, 29.0], "elements": "O O Si O O O O O O O Si O O O Si Si O O Si Si O O Si Si O O Si O Si Si O Si Si Si Si Si O Si Si O Si O Si O O O O O Si O O O O O O Si O O O O O O O Si O O Si O O O O O Hf O O Hf O O O O O Hf Hf Hf O Hf O O O O Hf O O O Hf O O Hf Hf O O O O O O O Hf O O O Hf Hf Hf O O O O O O O O Hf O O O Hf Hf Hf O Hf O Hf O O Hf O O O O Hf Hf Hf O O O Dy O O Dy O O O O O Dy Ca Ca Dy O O Dy O Dy", "tags": "0101110100101101000010010111110001110000000001010000111101111101111110002112122122111122222122111122112112122111211221212211211212222112112212211111111111111111111", "positions_angstrom": [[8.918, 8.432, 8.415], [0.606, 1.214, 11.384], [9.775, 1.052, 7.182], [8.158, 10.073, 10.213], [10.222, 10.378, 13.434], [5.926, 0.377, 11.285], [4.837, 8.443, 8.013], [9.606, 1.065, 15.744], [6.283, 1.078, 8.629], [0.777, 1.049, 6.594], [5.614, 9.627, 12.398], [5.702, 6.305, 5.585], [0.361, 9.624, 9.977], [5.1, 6.689, 10.032], [7.134, 6.383, 6.457], [1.047, 0.336, 12.681], [3.78, 4.45, 5.33], [2.109, 9.531, 5.47], [1.842, 8.138, 6.311], [5.511, 2.351, 7.984], [8.56, 9.285, 14.994], [2.535, 3.349, 7.284], [4.111, 5.93, 5.981], [7.885, 3.926, 10.424], [6.579, 3.515, 7.761], [7.829, 1.167, 13.758], [0.664, 0.784, 9.833], [2.485, 7.245, 10.649], [8.95, 0.276, 14.441], [9.344, 8.937, 9.892], [4.159, 5.885, 7.605], [8.142, 3.76, 7.483], [2.794, 3.078, 8.853], [2.266, 2.632, 14.497], [2.388, 5.611, 10.888], [9.774, 6.187, 11.678], [8.94, 2.442, 6.882], [2.239, 0.499, 6.168], [9.228, 8.556, 6.825], [8.087, 7.658, 6.055], [5.133, 6.892, 8.448], [8.111, 5.044, 6.458], [3.501, 2.99, 6.019], [4.367, 2.756, 9.052], [4.866, 2.257, 6.509], [1.081, 3.799, 14.429], [2.849, 6.98, 5.662], [5.972, 6.204, 12.676], [3.508, 9.333, 8.343], [3.264, 0.193, 7.449], [6.653, 6.576, 8.0], [2.259, 8.384, 7.88], [9.483, 7.532, 10.772], [0.905, 5.622, 11.687], [3.808, 5.193, 11.664], [2.96, 8.72, 11.192], [0.204, 7.961, 6.368], [2.335, 4.454, 9.706], [7.679, 2.282, 10.611], [6.915, 8.806, 12.731], [4.398, 8.612, 11.908], [1.951, 1.309, 13.594], [8.663, 4.085, 8.994], [7.053, 0.805, 10.153], [3.239, 9.679, 9.894], [8.873, 4.859, 11.346], [5.395, 5.683, 11.283], [1.872, 1.78, 9.301], [2.009, 2.157, 16.063], [9.102, 10.183, 6.573], [2.8, 1.732, 5.237], [9.939, 0.973, 8.802], [10.394, 7.813, 23.336], [8.739, 2.284, 20.026], [8.627, 4.91, 19.921], [6.894, 2.565, 23.339], [1.885, 7.923, 19.243], [1.647, 3.858, 23.711], [3.394, 1.09, 21.949], [5.163, 10.232, 20.126], [10.392, 9.064, 21.753], [3.394, 2.563, 23.337], [3.492, 3.97, 19.632], [0.061, 8.912, 19.709], [10.29, 10.019, 18.035], [8.604, 5.843, 17.824], [8.644, 1.419, 23.763], [3.394, 6.34, 21.951], [6.895, 6.34, 21.951], [8.642, 9.108, 23.711], [8.644, 5.227, 22.238], [10.377, 2.042, 18.029], [10.395, 6.342, 21.947], [1.643, 1.417, 23.761], [1.488, 0.634, 17.276], [5.678, 1.853, 15.864], [3.217, 0.076, 18.046], [0.057, 3.454, 19.631], [3.394, 7.814, 23.338], [5.143, 1.417, 23.762], [1.551, 10.258, 20.149], [1.931, 2.708, 19.374], [10.393, 1.091, 21.95], [1.501, 5.11, 20.112], [8.482, 4.322, 16.296], [5.144, 6.667, 23.763], [5.296, 6.41, 17.576], [6.893, 9.063, 21.754], [10.393, 3.814, 21.756], [6.718, 4.909, 18.004], [6.697, 8.919, 19.5], [8.66, 0.97, 18.518], [6.895, 7.812, 23.338], [7.152, 7.252, 18.519], [4.887, 4.759, 16.364], [5.14, 3.858, 23.711], [8.64, 3.86, 23.713], [0.013, 4.699, 17.953], [6.894, 1.09, 21.951], [5.247, 5.053, 20.198], [8.646, 6.667, 23.763], [5.144, 10.477, 22.238], [10.005, 7.314, 18.564], [6.412, 3.954, 14.299], [3.394, 3.814, 21.753], [6.532, 3.605, 16.254], [6.877, 3.642, 19.643], [1.642, 10.478, 22.236], [5.473, 7.222, 15.715], [5.144, 5.228, 22.239], [5.143, 9.108, 23.711], [8.642, 10.479, 22.238], [6.893, 3.812, 21.755], [7.102, 10.168, 18.065], [3.379, 9.318, 19.594], [1.642, 9.108, 23.709], [8.667, 9.918, 20.07], [4.995, 2.727, 19.259], [3.394, 9.062, 21.754], [10.394, 2.564, 23.339], [1.447, 6.209, 18.257], [1.643, 5.228, 22.239], [1.642, 6.667, 23.763], [1.56, 9.688, 15.967], [6.373, 4.514, 10.658], [5.792, 1.899, 13.747], [7.293, 2.381, 17.971], [4.763, 8.108, 18.721], [0.993, 5.982, 14.257], [3.677, 3.219, 14.047], [9.55, 6.588, 13.237], [8.646, 6.927, 16.156], [1.976, 9.509, 12.272], [4.908, 10.341, 13.678], [10.12, 8.522, 16.374], [3.464, 8.823, 14.742], [5.293, 1.019, 17.854], [4.585, 5.333, 14.264], [3.365, 5.576, 18.244], [1.076, 6.735, 16.329], [7.481, 7.427, 14.249], [2.885, 6.763, 14.029], [10.193, 3.142, 16.122]]}, "structure_after_r2SCAN": {"cell_angstrom": [10.5, 10.5, 29.0], "elements": "O O Si O O O O O O O Si O O O Si Si O O Si Si O O Si Si O O Si O Si Si O Si Si Si Si Si O Si Si O Si O Si O O O O O Si O O O O O O Si O O O O O O O Si O O Si O O O O O Hf O O Hf O O O O O Hf Hf Hf O Hf O O O O Hf O O O Hf O O Hf Hf O O O O O O O Hf O O O Hf Hf Hf O O O O O O O O Hf O O O Hf Hf Hf O Hf O Hf O O Hf O O O O Hf Hf Hf O O O Dy O O Dy O O O O O Dy Ca Ca Dy O O Dy O Dy", "tags": "0101110100101101000010010111110001110000000001010000111101111101111110002112122122111122222122111122112112122111211221212211211212222112112212211111111111111111111", "positions_angstrom": [[8.918, 8.432, 8.415], [0.564, 1.095, 11.403], [9.775, 1.052, 7.182], [8.201, 10.072, 10.192], [10.397, 10.313, 13.593], [5.957, 0.3, 11.248], [4.837, 8.443, 8.013], [9.37, 0.926, 15.745], [6.283, 1.078, 8.629], [0.777, 1.049, 6.594], [5.705, 9.49, 12.329], [5.702, 6.305, 5.585], [0.393, 9.594, 9.905], [5.125, 6.687, 10.024], [7.134, 6.383, 6.457], [1.126, 0.223, 12.661], [3.78, 4.45, 5.33], [2.109, 9.531, 5.47], [1.842, 8.138, 6.311], [5.511, 2.351, 7.984], [8.577, 9.142, 14.836], [2.535, 3.349, 7.284], [4.111, 5.93, 5.981], [7.896, 3.908, 10.422], [6.579, 3.515, 7.761], [7.97, 1.017, 13.445], [0.665, 0.761, 9.83], [2.524, 7.198, 10.572], [8.927, 0.148, 14.346], [9.373, 8.923, 9.878], [4.159, 5.885, 7.605], [8.142, 3.76, 7.483], [2.794, 3.078, 8.853], [2.516, 2.46, 14.341], [2.426, 5.577, 10.832], [9.827, 6.161, 11.619], [8.94, 2.442, 6.882], [2.239, 0.499, 6.168], [9.228, 8.556, 6.825], [8.087, 7.658, 6.055], [5.133, 6.892, 8.448], [8.111, 5.044, 6.458], [3.501, 2.99, 6.019], [4.367, 2.756, 9.052], [4.866, 2.257, 6.509], [1.332, 3.622, 14.251], [2.849, 6.98, 5.662], [6.0, 6.132, 12.626], [3.508, 9.333, 8.343], [3.264, 0.193, 7.449], [6.653, 6.576, 8.0], [2.259, 8.384, 7.88], [9.526, 7.503, 10.722], [0.941, 5.572, 11.606], [3.84, 5.114, 11.568], [2.995, 8.652, 11.154], [0.204, 7.961, 6.368], [2.322, 4.453, 9.642], [7.674, 2.264, 10.611], [7.007, 8.638, 12.541], [4.427, 8.538, 11.867], [2.181, 1.173, 13.404], [8.663, 4.085, 8.994], [7.081, 0.781, 10.134], [3.254, 9.666, 9.894], [8.888, 4.844, 11.338], [5.41, 5.639, 11.237], [1.871, 1.781, 9.333], [2.263, 1.966, 15.891], [9.102, 10.183, 6.573], [2.8, 1.732, 5.237], [9.939, 0.973, 8.802], [10.738, 7.58, 22.975], [9.034, 2.058, 19.649], [9.025, 4.661, 19.601], [7.238, 2.332, 22.978], [2.21, 7.685, 18.987], [1.991, 3.625, 23.35], [3.738, 0.857, 21.588], [5.515, 10.003, 19.785], [10.736, 8.831, 21.392], [3.738, 2.331, 22.976], [3.818, 3.707, 19.271], [0.384, 8.695, 19.367], [10.603, 9.809, 17.716], [8.958, 5.656, 17.491], [8.988, 1.186, 23.402], [3.738, 6.108, 21.59], [7.239, 6.107, 21.59], [8.986, 8.875, 23.35], [8.988, 4.995, 21.877], [10.707, 1.806, 17.76], [10.739, 6.109, 21.586], [1.987, 1.184, 23.4], [1.887, 0.491, 17.244], [5.99, 1.665, 15.542], [3.673, -0.247, 17.686], [0.35, 3.231, 19.292], [3.738, 7.581, 22.977], [5.488, 1.185, 23.401], [1.898, 10.08, 19.721], [2.301, 2.426, 18.92], [10.737, 0.858, 21.589], [1.827, 4.819, 19.77], [8.821, 4.158, 15.903], [5.489, 6.435, 23.402], [5.622, 6.069, 17.473], [7.237, 8.83, 21.393], [10.737, 3.582, 21.395], [7.142, 4.651, 17.694], [7.046, 8.681, 19.188], [8.949, 0.717, 18.09], [7.239, 7.58, 22.977], [7.5, 6.986, 18.273], [5.186, 4.422, 16.235], [5.484, 3.626, 23.35], [8.984, 3.627, 23.352], [0.338, 4.46, 17.591], [7.238, 0.858, 21.59], [5.575, 4.876, 19.783], [8.99, 6.434, 23.402], [5.488, 10.244, 21.877], [10.322, 7.078, 18.318], [6.6, 3.819, 14.009], [3.738, 3.581, 21.392], [6.872, 3.389, 15.925], [7.251, 3.368, 19.299], [1.987, 10.245, 21.874], [5.74, 6.904, 15.592], [5.488, 4.995, 21.878], [5.487, 8.875, 23.35], [8.986, 10.246, 21.877], [7.238, 3.58, 21.394], [7.415, 9.89, 17.711], [3.75, 9.049, 19.267], [1.986, 8.875, 23.348], [8.991, 9.699, 19.723], [5.355, 2.478, 18.996], [3.738, 8.829, 21.393], [10.738, 2.331, 22.978], [1.736, 6.014, 17.97], [1.987, 4.995, 21.878], [1.987, 6.435, 23.402], [1.831, 9.651, 15.782], [6.382, 4.482, 10.597], [5.919, 1.784, 13.443], [7.59, 2.147, 17.621], [5.122, 7.79, 18.54], [1.104, 5.798, 14.13], [3.915, 3.049, 13.88], [9.674, 6.568, 13.172], [8.997, 6.782, 15.88], [1.961, 9.358, 12.222], [5.071, 10.185, 13.644], [10.399, 8.47, 15.997], [3.588, 8.662, 14.635], [5.646, 0.792, 17.511], [4.737, 5.17, 14.214], [3.634, 5.361, 17.945], [1.363, 6.686, 16.107], [7.585, 7.277, 14.136], [3.005, 6.572, 13.878], [10.449, 2.872, 15.872]]}, "notes_on_the_results": {"known_limit": "Where our DFT code holds a lanthanide's 4f shell in the core, it uses pslibrary's PAW files with an added f projector. That projector was set by agreement with VASP, so a repeat in VASP isn't wholly independent. "}, "run_times": ["melt and quench of 2 cells with the learned potential PET-MAD, 64 runs (163 atoms): 2,611 to 8,496 s each on 4 vCPUs (AMD EPYC, Intel Xeon).", "r²SCAN relaxation in our DFT code, 128 runs (163 atoms): 133 to 1,072 s each on 16 vCPUs (AMD EPYC, Intel Xeon).", "HSE06 single point in our DFT code, 4 runs (163 atoms): 507 to 1,267 s each on 16 vCPUs (AMD EPYC, Intel Xeon)."]}